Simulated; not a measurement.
{"formula": "La2YPt9", "space_group": "R-3m", "property": "Bader charges", "method": {"name": "r²SCAN, with Bader's analysis of the density", "program": "our DFT code", "known_error": "In our tests on over 100 crystals, our DFT code's and VASP's mean charges of an element differed by 0.01 e in the median, and by about 0.3 e at most, in perchlorates, where our DFT code's match a calculation with all the electrons."}, "notes": ["Sites are numbered by element in the order of the structure's list, and are given only where an element's atoms differ by 0.05 e or more.", "A Bader charge is not an oxidation state: in a salt it's usually smaller, and in an alloy it also counts how the atoms share the space.", "Our own script averages the atoms' charges, and gives any maximum of the density on a bond between two like atoms of a non-metal or metalloid to those atoms.", "Electrons between the atoms, as in an electride, count as an atom's unless the density has a maximum there.", "The values leave out spin–orbit coupling."], "values": {"mean_charges_e": {"La": 1.59, "Y": 1.91, "Pt": -0.56}, "charges_of_unlike_sites_e": {"Pt1": -0.67, "Pt2": -0.5, "Pt3": -0.57}, "mean_basin_volumes_Å3": {"La": 19.3, "Y": 15.7, "Pt": 19.3}}, "structure": {"cell": {"a": 5.409, "c": 27.046}, "sites": [["La", "6c", 0, 0, 0.1388], ["Y", "3a", 0, 0, 0], ["Pt", "3b", 0, 0, 0.5], ["Pt", "6c", 0, 0, 0.3327], ["Pt", "18h", 0.1656, 0.8344, 0.2502]], "relaxed_in": "r²SCAN", "starting_structure": "a calculated one from the Alexandria database"}, "ground_state": {"method": "r²SCAN", "program": "our DFT code", "energy_above_hull_meV_per_atom": 65, "magnetic_order": "none"}, "run_times": {"this_property": ["Our DFT code, r²SCAN single point with Bader charges (12 atoms, 500 k-points): 21 s on 4 vCPUs (AMD EPYC)."]}}